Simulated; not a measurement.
{"formula": "Cs2MgBe2S4", "space_group": "C2/m", "property": "effective masses", "method": {"name": "r²SCAN without spin–orbit coupling or phonons, as the bare bands' conductivity masses, averaged over each edge's carriers at 300 K", "program": "The DFT code and BoltzTraP2 26.3.1", "known_error": "In our tests against HSE06 with spin–orbit coupling, r²SCAN's mean masses were 8% off for the electrons of 12 semiconductors and 13% off for the holes of nine, which were mostly too light."}, "notes": ["A carrier's mass is the harmonic mean over directions.", "The distance to the next band is the least at one k-point, among the states within 0.1 eV of the edge.", "Coordinates of k are in the reciprocal axes of the conventional cell.", "The remaining notes are on the crystal's structure and ground state.", "The gap in r²SCAN is typically 20 to 30% too narrow, by our tests."], "values": {"electron_mass_mₑ": 0.74, "electron_masses_by_direction_mₑ": {"along b": 0.52, "at 3° from the normal to the bc plane": 0.71, "at 3° from c": 1.4}, "electron_density_of_states_mass_mₑ": 0.83, "effective_density_of_conduction_states_at_300_K_per_cm3": 1.9e+19, "conduction_bottom_at": "zone-boundary point k = (0, 0, 0.5)", "distance_to_the_next_conduction_band_eV": 0.41, "hole_mass_mₑ": 1.2, "hole_masses_by_direction_mₑ": {"along b": 0.44, "at 5° from c": 6.8, "at 5° from the normal to the bc plane": 36}, "hole_density_of_states_mass_mₑ": 4.2, "effective_density_of_valence_states_at_300_K_per_cm3": 2.1e+20, "valence_top_at": "zone-boundary point k = (1, 0, −0.5)", "distance_to_the_next_valence_band_eV": 0.04}, "structure": {"cell": {"a": 14.511, "b": 3.722, "c": 7.88, "beta": 107.51}, "sites": [["Cs", "4i", 0.132, 0, 0.5324], ["Mg", "2a", 0, 0, 0], ["Be", "4i", 0.3252, 0, 0.0253], ["S", "4i", 0.204, 0, 0.1351], ["S", "4i", 0.465, 0, 0.1963]], "relaxed_in": "r²SCAN", "starting_structure": "a calculated one from the Alexandria database"}, "ground_state": {"method": "r²SCAN", "program": "dft", "energy_above_hull_meV_per_atom": 43, "magnetic_order": "none"}, "notes_on_the_results": {"notes": ["The valence band comes within 0.02 eV of its top at the zone-boundary point k = (0, 0, 0.5) too."]}, "run_times": {"this_property": ["r²SCAN single point with band energies, 2 runs (9 atoms, 60 k-points): 5 s (bands at 1 k-point) and 17 s (bands at 86 k-points) on 4 vCPUs (Intel Xeon).", "r²SCAN single point with band energies, 4 runs (9 atoms, 60 k-points): from 6 s (bands at 290 k-points) to 13 s (bands at 259 k-points) on 16 vCPUs (Intel Xeon), summing to 38 s.", "BoltzTraP2, band interpolation and Boltzmann transport (9 atoms, 6 bands, 603 irreducible k-points): 7 s on 4 vCPUs (AMD EPYC).", "Together these used 12 vCPU-minutes."]}}